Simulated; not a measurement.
{"formula": "Ge5Te4S", "space_group": "Imm2", "property": "band gap under pressure", "method": {"name": "r²SCAN+rVV10, from cells of slightly less and more volume with the shape and atoms relaxed, at 0 K", "program": "dft", "known_error": "In our tests of r²SCAN on nine mostly stiff crystals without moments, the gap's dE/d ln V was on average 1.0 eV from the measured one and its dE/dP 7 meV per GPa, though a soft crystal's error per GPa can be many times that."}, "notes": ["The remaining notes are on the crystal's structure and ground state.", "The ground state's two gaps alone don't show whether spin–orbit coupling has inverted the bands."], "caution": "Some of these results are doubtful; see the notes after them.", "structure": {"cell": {"a": 4.07, "b": 29.217, "c": 4.345}, "sites": [["Ge", "2a", 0, 0, 0], ["Ge", "4d", 0, 0.2, 0.0633], ["Ge", "4d", 0, 0.4055, 0.0676], ["Te", "4d", 0, 0.099, 0.1328], ["Te", "4d", 0, 0.3021, 0.1307], ["S", "2b", 0, 0.5, 0.1501]], "relaxed_in": "r²SCAN+rVV10", "starting_structure": "a calculated one from the Alexandria database"}, "values": {"gap_slope_with_pressure_meV_per_GPa": -78.4, "gap_slope_with_log_volume_eV": 2.93, "least_direct_gap_slope_with_log_volume_eV": 1.51, "hydrostatic_bulk_modulus_GPa": 37.4}, "ground_state": {"method": "r²SCAN+rVV10", "program": "dft", "energy_above_hull_meV_per_atom": 73, "band_gap_eV": 0.32, "band_gap_with_spin_orbit_eV": 0.25, "magnetic_order": "none"}, "notes_on_the_results": {"notes": ["With 1% less and more volume (steps of 0.01 in ln V), and the shape and atoms relaxed, the pressure changes by +0.39 and −0.36 GPa, which is a bulk modulus of 37.4 GPa. Each 1% of volume changes a by 0.11%, b by 0.26% and c by 0.63%.", "The r²SCAN+rVV10 gap changes by −30 meV when squeezed and by +29 meV when stretched, so dE/d ln V is 2.93 eV and dE/dP is −78.4 meV per GPa.", "The least direct gap changes by −15 meV when squeezed and by +15 meV when stretched, so its dE/d ln V is 1.51 eV and its dE/dP is −40.3 meV per GPa.", "Its elastic constants didn't settle whether the structure is mechanically stable, and these results are for it with its symmetry kept.", "Spin–orbit coupling may invert the bands, and these values, which leave it out, could then be far off.", "The remaining notes are on the crystal's structure and ground state.", "In r²SCAN+rVV10, a gap as narrow as this crystal's is often half the real one, or less."]}, "run_times": {"this_property": ["r²SCAN+rVV10 relaxation in a fixed cell, 8 runs (10 atoms, 192 k-points): from 9 s (1 step) to 37 s (7 steps) on 16 vCPUs (AMD EPYC), summing to 2.8 min.", "r²SCAN+rVV10 single point with band energies, 3 runs (10 atoms, bands at 40 k-points): from 9 s (96 k-points) to 21 s (120 k-points) on 16 vCPUs, summing to 40 s.", "Together these used 56 vCPU-minutes."]}}